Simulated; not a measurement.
{"formula": "Hf3Zn2Al4", "space_group": "C2/m", "property": "plasma frequency and Fermi velocity", "method": {"name": "r²SCAN", "program": "The DFT code and BoltzTraP2 26.3.1", "known_error": "In our tests on 28 metals, its plasma frequencies missed the measured ones by 13% in the median and were mostly too high, most of all in the magnets Fe and FeSn, at 1.7 and 2.6 times the measured."}, "notes": ["BoltzTraP2 interpolated the bands from 988 irreducible k-points. The sums over the Fermi surface are at 300 K, without spin–orbit coupling. The plasma frequency is Drude's, unscreened. All electrons are taken to have one mean free path λ, which isn't calculated. Correlations that make electrons heavier are left out."], "structure": {"cell": {"a": 9.786, "b": 4.345, "c": 8.149, "beta": 117.66}, "sites": [["Hf", "2a", 0, 0, 0], ["Hf", "4i", 0.3352, 0, 0.3325], ["Zn", "4i", 0.3859, 0, 0.7183], ["Al", "4i", 0.0582, 0, 0.388], ["Al", "4i", 0.2784, 0, 0.9405]], "relaxed_in": "r²SCAN", "starting_structure": "a calculated one from the Alexandria database"}, "values": {"plasma_frequency_eV": 3.88, "rms_fermi_velocity_1e5_m_per_s": 6.29, "resistivity_times_mean_free_path_1e-16_ohm_m2": 21.9, "lowest_plasma_frequency_eV": 2.51, "highest_plasma_frequency_eV": 5.67, "resistivity_times_mean_free_path_along_best_axis_1e-16_ohm_m2": 11.3, "resistivity_times_mean_free_path_along_worst_axis_1e-16_ohm_m2": 42.6}, "ground_state": {"method": "r²SCAN", "program": "dft", "energy_above_hull_meV_per_atom": 54, "magnetic_order": "none"}, "notes_on_the_results": {"notes": ["The plasma frequency is 5.67 eV along [101], 2.59 along b and 2.51 at 13° from [10−1], with a root mean square of 3.88. On their own k-mesh, these sums have 0.25 states per eV and atom at the Fermi level.", "The resistivity times λ is 11.3 × 10⁻¹⁶ Ω m² along [101], 39.5 along b and 42.6 at 12° from [10−1], with a harmonic mean of 21.9."]}, "run_times": {"this_property": ["r²SCAN single point with band energies, 5 runs (9 atoms, 288 k-points): from 5 s (bands at 134 k-points) to 23 s (bands at 988 k-points) on 16 vCPUs (AMD EPYC), summing to 74 s.", "BoltzTraP2, band interpolation and Boltzmann transport, 3 runs (9 atoms, 4 bands): from 4 s (134 irreducible k-points) to 7 s (988 irreducible k-points) on 4 vCPUs (AMD EPYC), summing to 16 s.", "Together these used 21 vCPU-minutes."]}}